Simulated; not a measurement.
{"film": "amorphous In–Ga–Zn oxide (In:Ga:Zn = 4:1:1)", "defect": "an oxygen vacancy", "method": "Plane-wave PAW DFT in VASP 6.6.1, with the potentials In_d, Ga_d_GW, Zn, O and H, at 450 eV, in a periodic amorphous cell of about 72 metal atoms, made self-consistent at the one k-point (¼, ¼, ¼). Each run begins with a rough one in PBEsol, which in a charged cell gives a BRMIX warning, as it starts from neutral atoms. Every run is a single point at a structure that r²SCAN relaxed in our DFT code, in a cell that a learned potential had quenched. A defect's structure is a minimum from a search about one site. It needn't be the lowest there, nor its charge the stable one. The cell has one defect for about 100 O, and a uniform background cancels any charge. Its O are matched to the perfect film's by the least movement, which also names any vacant site, and a distance from the defect is from the nearest of that site and its H. r²SCAN and LAK are meta-GGAs, and HSE06 is a screened hybrid. A hyperfine coupling, as ESR or ENDOR sees it, is between the cell's one unpaired electron and a nucleus, with the atoms at rest, scalar relativity and no spin–orbit coupling. It has an isotropic (Fermi contact) part and a dipolar one, and its principal values include both. The core's polarisation is included for O, and left out for the metals. The nuclear g-factors are 5.586 for ¹H, −0.758 for ¹⁷O, 1.231 for ¹¹⁵In, 1.344 for ⁶⁹Ga and 0.350 for ⁶⁷Zn, from PySCF's table. An atom's spin is that within its own sphere, so the atoms' spins add up to less than one, and H's small sphere holds only about 37% of a neutral H atom's. The spread is the share of the atoms over which the spin lies, by the participation ratio of their spins' sizes. The pattern's standard deviation is that in field of all the ESR lines together, resolved splittings included, from the couplings of all the cell's In, Ga and H, taken as those isotopes, over all directions, at a g of 2 and in a much greater field. It isn't one line's width, and where one nucleus gives most of it, ESR may see separate lines. In, Ga and Zn count as bonded to O within 2.65, 2.35 and 2.5 Å, and to H within 2.45, 2.2 and 2.25, and H to O within 1.3.", "film's_making": "The film is modelled by 7 cubic, periodic and stoichiometric cells of 174 atoms, with no surface and no hydrogen of their own. A learned potential cooled each from a melt, at 10 K/ps from 1,900 to 700 K, at no pressure. 1 more of this film's cells was dropped for beginning to crystallise. r²SCAN relaxed the cells to zero pressure, though a cube keeps a shear stress of about 1 GPa, and aged them: it put a vacancy (neutral, and +2) or a proton at each O, or a hydride beside each metal atom, relaxed, undid that and relaxed again, and kept any form that was over 0.04 eV lower with no O–O or metal–metal bond. A wider search can still find lower ones. A sputtered or ALD film isn't made so, and its structure may differ.", "known_errors": "Such a form is almost never the stable one, and many sites have none. Of about 2,100, 99% lay over the mean of the two neighbouring charges in HSE06, and a neutral H atom by 1.7 to 3.2 eV. In eight small radicals in r²SCAN, each element's largest principal values were on average within 3% of those of PySCF with all electrons. In another, whose spin lies in a p orbital of O, r²SCAN's isotropic part there was 50% too large, and HSE06's 4%. At a Zn with spin in its d shell, the core's term that is left out can exceed the isotropic coupling. In six defects' cells in r²SCAN, four k-points moved the largest isotropic coupling by at most 3%, though in three the gap closed, so a larger cell, which wasn't tried, might not hold the electron so. LAK's and HSE06's values are at r²SCAN's structure, and would differ at their own. No second code has repeated a film.", "lab_check": "Against the largest principal values at ten nuclei, of interstitial Zn in ZnSe, H in CaF₂, muonium in MgO and the radicals ZnH, GaO and InO, HSE06's median miss was 5%, with eight within 30%, which passes our bars of 15% and three quarters. r²SCAN's was 5%, and LAK's 6%. But the only Ga and In among them, in GaO and InO, were 46 and 68% too small in HSE06, 30 and 44% in r²SCAN, and 10 and 12% in LAK. We found no measured coupling of a vacancy, or in a film.", "series": "Hyperfine couplings: oxygen vacancies in amorphous In–Ga–Zn oxide (In:Ga:Zn = 4:1:1)", "cell": {"name": "cell 5, site 165", "atoms_with_no_defect": "In48 Ga12 Zn12 O102", "side_Å": 13.17, "film's_density_g/cm³": 6.37}, "charge": "+1", "metals_about_the_vacant_site_in_the_perfect_film": "In4", "atoms_within_4_Å_of_the_defect_or_described_below,_by_their_numbers_in_this_cell,_xyz_in_Å": "the vacant site: 0.00 0.00 0.00; In 20: -0.47 1.55 -1.45; In 43: 1.08 -1.42 -1.34; In 17: -1.73 -0.31 1.55; O 153: -2.22 1.20 -0.05; In 30: 1.13 1.82 1.69; O 140: 0.04 -0.21 -2.73; O 138: -0.89 1.52 2.29; O 146: 2.38 1.71 0.06; O 127: 1.75 0.07 2.56; O 85: -0.05 3.16 -0.07; O 88: 2.63 -1.85 0.05; O 76: -0.75 -1.40 2.99; O 124: -0.53 -2.91 -1.89; O 116: -3.12 -1.60 0.64; O 141: 2.79 -0.16 -2.27; O 102: 1.19 2.44 -2.55; In 24: -1.86 3.12 1.20; O 152: -1.99 1.84 -2.82; In 26: 3.88 0.37 -0.60; In 25: 3.02 -1.48 2.11; In 44: -1.32 -1.65 -3.61", "about_this_form": ["In r²SCAN this form's highest filled level lies over the conduction edge or within 0.6 eV of it, so in a larger cell the band may take its electrons."], "electrons": "one more than O²⁻, OH⁻, H⁻ and H₂ need", "spin's_spread": {"r²SCAN": 0.12, "LAK": 0.1, "HSE06": 0.092}, "atom_with_the_most_spin_in_its_sphere": {"r²SCAN": "In 43", "LAK": "In 43", "HSE06": "In 43"}, "nuclei,_which_are_any_H_and_the_atoms_with_the_most_spin_or_contact_density": [{"nucleus": "¹¹⁵In of atom 43", "neighbours": "O at 2.10, 2.12, 2.12, 2.26 and 2.32 Å; nearest metal In at 3.17 Å", "from_the_defect_Å": 2.23, "in_the_perfect_film": "O at 2.13, 2.15, 2.15, 2.16, 2.27 and 2.35 Å; nearest metal In at 3.17 Å", "moved_from_there_Å": 0.08, "spin_in_s,_p_and_d": {"r²SCAN": "0.052 0.030 0.006", "LAK": "0.055 0.034 0.006", "HSE06": "0.060 0.031 0.007"}, "isotropic_coupling_MHz": {"r²SCAN": 1579, "LAK": 1567, "HSE06": 1710}, "principal_values_MHz": {"r²SCAN": [1542, 1546, 1648], "LAK": [1524, 1528, 1649], "HSE06": [1670, 1674, 1787]}}, {"nucleus": "¹⁷O of atom 140", "neighbours_(and_how_many_O_each_metal_has)": "In at 2.12 Å (5 O), In at 2.17 Å (6 O), In at 2.23 Å (5 O), In at 2.24 Å (6 O)", "from_the_defect_Å": 2.74, "in_the_perfect_film": "In at 2.12 Å (6 O), In at 2.16 Å (6 O), In at 2.17 Å (6 O), In at 2.26 Å (5 O)", "moved_from_there_Å": 0.16, "spin_in_s,_p_and_d": {"r²SCAN": "0.009 0.046 0.000", "LAK": "0.009 0.054 0.000", "HSE06": "0.011 0.049 0.000"}, "isotropic_coupling_MHz": {"r²SCAN": -86, "LAK": -87, "HSE06": -97}, "principal_values_MHz": {"r²SCAN": [-76, -77, -105], "LAK": [-77, -78, -107], "HSE06": [-86, -87, -118]}}, {"nucleus": "¹¹⁵In of atom 20", "neighbours": "O at 2.07, 2.16, 2.18, 2.23 and 2.27 Å; nearest metal In at 3.19 Å", "from_the_defect_Å": 2.17, "in_the_perfect_film": "O at 2.06, 2.11, 2.14, 2.14 and 2.26 Å; nearest metal In at 3.17 Å", "moved_from_there_Å": 0.18, "spin_in_s,_p_and_d": {"r²SCAN": "0.025 0.014 0.003", "LAK": "0.024 0.015 0.004", "HSE06": "0.030 0.016 0.004"}, "isotropic_coupling_MHz": {"r²SCAN": 757, "LAK": 683, "HSE06": 836}, "principal_values_MHz": {"r²SCAN": [739, 740, 792], "LAK": [662, 663, 724], "HSE06": [815, 816, 877]}}, {"nucleus": "¹⁷O of atom 88", "neighbours_(and_how_many_O_each_metal_has)": "In at 2.12 Å (5 O), In at 2.13 Å (5 O), In at 2.23 Å (6 O), In at 2.62 Å (6 O)", "from_the_defect_Å": 3.22, "in_the_perfect_film": "In at 2.12 Å (5 O), In at 2.15 Å (6 O), In at 2.20 Å (6 O)", "moved_from_there_Å": 0.03, "spin_in_s,_p_and_d": {"r²SCAN": "0.006 0.033 0.000", "LAK": "0.006 0.041 0.000", "HSE06": "0.006 0.033 0.000"}, "isotropic_coupling_MHz": {"r²SCAN": -50.2, "LAK": -51.5, "HSE06": -53.7}, "principal_values_MHz": {"r²SCAN": [-43.8, -44.0, -62.6], "LAK": [-44.3, -44.5, -65.6], "HSE06": [-47.0, -47.0, -67.0]}}, {"nucleus": "¹¹⁵In of atom 17", "neighbours": "O at 2.05, 2.11, 2.14, 2.23 and 2.26 Å; nearest metal In at 3.14 Å", "from_the_defect_Å": 2.35, "in_the_perfect_film": "O at 2.08, 2.12, 2.15, 2.17, 2.35 and 2.39 Å; nearest metal In at 3.07 Å", "moved_from_there_Å": 0.18, "spin_in_s,_p_and_d": {"r²SCAN": "0.012 0.007 0.004", "LAK": "0.011 0.007 0.005", "HSE06": "0.014 0.008 0.004"}, "isotropic_coupling_MHz": {"r²SCAN": 365, "LAK": 297, "HSE06": 387}, "principal_values_MHz": {"r²SCAN": [354, 355, 387], "LAK": [284, 285, 322], "HSE06": [374, 375, 411]}}, {"nucleus": "¹¹⁵In of atom 44", "neighbours": "O at 2.11, 2.14, 2.17, 2.26, 2.28 and 2.61 Å; nearest metal In at 3.22 Å", "from_the_defect_Å": 4.19, "in_the_perfect_film": "O at 2.12, 2.12, 2.14, 2.25, 2.28 and 2.60 Å; nearest metal In at 3.23 Å", "moved_from_there_Å": 0.01, "spin_in_s,_p_and_d": {"r²SCAN": "0.007 0.000 0.001", "LAK": "0.006 0.000 0.001", "HSE06": "0.007 0.001 0.001"}, "isotropic_coupling_MHz": {"r²SCAN": 205, "LAK": 160, "HSE06": 204}, "principal_values_MHz": {"r²SCAN": [204, 204, 208], "LAK": [158, 158, 163], "HSE06": [202, 202, 207]}}], "ESR_pattern's_standard_deviation_mT": {"whole": {"r²SCAN": 187.9, "LAK": 180.5, "HSE06": 202.8}, "without_the_nucleus_that_adds_most": {"r²SCAN": 95.2, "LAK": 81.9, "HSE06": 101.5}}, "run_times": ["r²SCAN single point with spin, and hyperfine couplings, in VASP (173 atoms): 1,846 s on 16 vCPUs (Intel Xeon).", "LAK single point with spin, and hyperfine couplings, in VASP (173 atoms): 2,275 s on 16 vCPUs (AMD EPYC).", "HSE06 single point with spin, and hyperfine couplings, in VASP (173 atoms): 4,315 s on 32 vCPUs (AMD EPYC)."]}